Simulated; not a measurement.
{"material": "HfAl2", "space_group": "P6_3/mmc (194)", "method": "Plane-wave PAW DFT in our DFT code, on a perfect, fully ordered crystal, which may really be disordered, or stable only at another pressure or temperature. The main method, r²SCAN, relaxed it at 0 K within its space group, and searched its primitive cell for a lower electronic or magnetic state. Its Fermi surface is in r²SCAN, PBEsol, LAK (the meta-GGA of Lebeda, Aschebrock and Kümmel), HSE06 and r²SCAN with spin–orbit coupling, all from that structure and any moments, with no further search. Spin–orbit coupling is left out unless it's named. The interpolated bands were cut into sheets at a row of energies, for a thermal mean at 295 K, and Chambers's formula was summed over the electrons' semiclassical orbits on them, without magnetic breakdown. Except in any section on phonons, the scattering isn't calculated. Every state is assumed to have either the same mean free path λ or the same relaxation time, whose size then cancels from the weak-field Hall coefficient. In r²SCAN, PBEsol, LAK and r²SCAN with spin–orbit coupling the sheets are the program's coarser ones, since the run with the usual ones failed. The Hall tensors for assumed scattering in r²SCAN, PBEsol, LAK, HSE06 and r²SCAN with spin–orbit coupling, at 295 K, and any bands' parts of them, come instead from further runs, in which our own code summed the weak-field limit of Chambers's formula over the sheets' triangles, with no orbits. Those sheets were cut at the usual accuracy. In PBEsol that sum took a denser row of energies, since its terms change sharply with energy.", "definitions": "The Hall tensor R is that of E = (R B) × J, and is negative for electrons. Its mean is a third of its trace. The Hall density is 1/|eR|, from that mean, and counts the carriers only for a single round pocket. ρλ is the resistivity times an equal path, and its mean is that of the mean conductivity. The Hall mobility is the size of the mean R over the mean resistivity, so in an anisotropic metal it mixes directions. It's left out where the anisotropy is extreme, or puts it above the mobility for every choice of axes. The ballistic conductance is per area of the named plane. x lies along a, y in the plane of a and b, and z at right angles to both.", "tests": "Our tests, as shares of a Hall tensor's largest component (or of 0.5e-10 m³/C, if that is more), for assumed scattering: in the main method, finer meshes and sheets moved about 4,000 metals' tensors at 0 K by a median 0.3%, about one in 100 by over 10%, and the worst by 56%. Our own sum over the triangles stands in for the orbits where the usual sheets failed, where ρλ differs over tenfold between directions, or where the tensors at 0 and 295 K lie very far apart. In PBEsol, VASP with BoltzTraP2 repeated 131 cells of up to 8 atoms within a median 2.5% for equal paths and 5% for equal times, though a tenth were over about 20% off, and the worst 73%. The finer settings moved the mean transverse magnetoresistance at 100 T nm by a median 0.3% of itself and up to 20%, where it's over 0.001%. HSE06's k-mesh is twice as coarse as the others', and neither it nor the phonons' meshes were tested.", "lab_check": "Our Hall coefficients missed their lab check, which was fixed beforehand for equal paths. In 15 nonmagnetic compounds at room temperature, two of them silicides and none an aluminide, the main method's differed from the measured ones by a median 59%, with one sign wrong, and 5 of 14 elements' signs were wrong too. For equal times the compounds' differed by 57%, with no sign wrong. With the phonons' own scattering they differed by 39%, with no sign wrong, in the 14 that gave a value. Most of the measurements are of films or were read off figures, and three doubtful ones were left out. Other studies of three of our worst misses, which we looked for only afterwards, differ from those used by up to tenfold and lie nearer to ours, so these figures may overstate our errors up to twofold.", "series": ["The Al–Hf system: Hall coefficients", "Crystals in P6_3/mmc with 4 Hf and 2+6 X in the primitive cell: Hall coefficients"], "doubts": ["Some of these results are doubtful; see the notes after them."], "with_the_phonons'_scattering": "Its phonons weren't calculated, so its stability is unchecked too.", "Hall_coefficient_at_295_K_for_assumed_scattering_1e-10_m3_C": {"r²SCAN": {"equal_mean_free_paths": {"field along a": 10.8, "field along c": 1.64, "mean": 7.73}, "equal_relaxation_times": {"field along a": 20.6, "field along c": -8.22, "mean": 11.0}}, "PBEsol": {"equal_mean_free_paths": {"field along a": 4.91, "field along c": 4.37, "mean": 4.73}, "equal_relaxation_times": {"field along a": 6.36, "field along c": -10.5, "mean": 0.743}}, "LAK": {"equal_mean_free_paths": {"field along a": 7.26, "field along c": -0.275, "mean": 4.75}, "equal_relaxation_times": {"field along a": 16.0, "field along c": -12.2, "mean": 6.61}}, "HSE06": {"equal_mean_free_paths": {"field along a": 16.6, "field along c": 0.122, "mean": 11.1}, "equal_relaxation_times": {"field along a": 34.0, "field along c": -2.02, "mean": 22.0}}, "r²SCAN with spin–orbit coupling": {"equal_mean_free_paths": {"field along a": 13.5, "field along c": 9.3, "mean": 12.1}, "equal_relaxation_times": {"field along a": 24.4, "field along c": 2.42, "mean": 17.0}}}, "its_mean_for_equal_paths": {"sign": "All 5 methods with a value have it positive, though they share that assumption.", "range_across_methods_1e-10_m3_C": 7.37, "as_percent_of_their_mean_size": 91.0}, "from_that_mean": {"r²SCAN": {"sign": "as of holes", "Hall_density_1e22_per_cm3": 0.808, "Hall_density_per_atom": 0.138, "Hall_mobility_for_each_nm_of_path_cm2_V_s": 1.96}, "PBEsol": {"sign": "as of holes", "Hall_density_1e22_per_cm3": 1.32, "Hall_density_per_atom": 0.225, "Hall_mobility_for_each_nm_of_path_cm2_V_s": 1.28}, "LAK": {"sign": "as of holes", "Hall_density_1e22_per_cm3": 1.31, "Hall_density_per_atom": 0.224, "Hall_mobility_for_each_nm_of_path_cm2_V_s": 1.18}, "HSE06": {"sign": "as of holes", "Hall_density_1e22_per_cm3": 0.563, "Hall_density_per_atom": 0.0962, "Hall_mobility_for_each_nm_of_path_cm2_V_s": 2.72}, "r²SCAN with spin–orbit coupling": {"sign": "as of holes", "Hall_density_1e22_per_cm3": 0.516, "Hall_density_per_atom": 0.0881, "Hall_mobility_for_each_nm_of_path_cm2_V_s": 2.56}}, "by_band_in_r²SCAN_for_equal_paths": {"about": "The bands near the Fermi level, upwards in energy, but for those with next to no part. Two that a screw axis sticks together on a face of the zone count as one.", "bands": [{"percent_of_the_conductivity": 52.0, "part_of_the_mean_Hall_coefficient_1e-10_m3_C": 33.9}, {"percent_of_the_conductivity": 48.0, "part_of_the_mean_Hall_coefficient_1e-10_m3_C": -26.2}]}, "magnetoresistance": {"about": "The rise of the resistivity in a field, in % and to no finer than 0.001, for equal paths. It depends only on the field times the path. A mean is over fields and currents along x, y and z. These values have no lab check.", "transverse_mean": {"r²SCAN": {"100 T nm": 7.1, "1000 T nm": 160.0}, "PBEsol": {"100 T nm": 7.1, "1000 T nm": 160.0}, "LAK": {"100 T nm": 7.5, "1000 T nm": 170.0}, "HSE06": {"100 T nm": 7.1, "1000 T nm": 160.0}, "r²SCAN with spin–orbit coupling": {"100 T nm": 5.5, "1000 T nm": 150.0}}, "longitudinal_mean": {"r²SCAN": {"100 T nm": 3.4, "1000 T nm": 34.0}, "PBEsol": {"100 T nm": 3.5, "1000 T nm": 36.0}, "LAK": {"100 T nm": 3.6, "1000 T nm": 33.0}, "HSE06": {"100 T nm": 3.6, "1000 T nm": 36.0}, "r²SCAN with spin–orbit coupling": {"100 T nm": 1.9, "1000 T nm": 24.0}}, "in_r²SCAN_at_100_T_nm": {"field along x": {"current along x": 3.7, "current along y": 7.3, "current along z": 7.1}, "field along y": {"current along x": 7.4, "current along y": 3.5, "current along z": 7.0}, "field along z": {"current along x": 6.9, "current along y": 6.9, "current along z": 3.0}}}, "Fermi_surface": {"r²SCAN": {"rho_lambda_1e-16_ohm_m2": {"along a": 39.4, "along c": 39.8, "mean": 39.5}, "mean_speed_1e5_m_s": 4.14, "ballistic_conductance_1e15_S_m2": {"(0001)": 0.183, "(10-10)": 0.185, "(11-20)": 0.189, "(10-11)": 0.191}}, "PBEsol": {"rho_lambda_1e-16_ohm_m2": {"along a": 36.0, "along c": 39.4, "mean": 37.0}, "mean_speed_1e5_m_s": 3.72, "ballistic_conductance_1e15_S_m2": {"(0001)": 0.19, "(10-10)": 0.201, "(11-20)": 0.205, "(10-11)": 0.204}}, "LAK": {"rho_lambda_1e-16_ohm_m2": {"along a": 40.5, "along c": 39.4, "mean": 40.1}, "mean_speed_1e5_m_s": 4.37, "ballistic_conductance_1e15_S_m2": {"(0001)": 0.183, "(10-10)": 0.181, "(11-20)": 0.184, "(10-11)": 0.187}}, "HSE06": {"rho_lambda_1e-16_ohm_m2": {"along a": 42.0, "along c": 38.5, "mean": 40.7}, "mean_speed_1e5_m_s": 4.86, "ballistic_conductance_1e15_S_m2": {"(0001)": 0.185, "(10-10)": 0.176, "(11-20)": 0.179, "(10-11)": 0.184}}, "r²SCAN with spin–orbit coupling": {"rho_lambda_1e-16_ohm_m2": {"along a": 46.4, "along c": 48.9, "mean": 47.2}, "mean_speed_1e5_m_s": 3.56, "ballistic_conductance_1e15_S_m2": {"(0001)": 0.147, "(10-10)": 0.155, "(11-20)": 0.159, "(10-11)": 0.16}}}, "at_0_K": {"Hall_coefficient_1e-10_m3_C": {"r²SCAN": {"equal_mean_free_paths": {"field along a": 6.93, "field along c": -2.68, "mean": 3.73}, "equal_relaxation_times": {"field along a": 37.6, "field along c": -23.5, "mean": 17.2}}, "LAK": {"equal_mean_free_paths": {"field along a": -10.5, "field along c": -7.0, "mean": -9.35}, "equal_relaxation_times": {"field along a": 13.2, "field along c": -30.7, "mean": -1.46}}, "HSE06": {"equal_mean_free_paths": {"field along a": 15.1, "field along c": -14.1, "mean": 5.35}, "equal_relaxation_times": {"field along a": 43.4, "field along c": -14.2, "mean": 24.2}}, "r²SCAN with spin–orbit coupling": {"equal_mean_free_paths": {"field along a": -5.5, "field along c": -11.2, "mean": -7.39}, "equal_relaxation_times": {"field along a": 40.4, "field along c": -1.93, "mean": 26.3}}}, "largest_change_of_a_component_with_finer_meshes_and_sheets_in_r²SCAN": {"equal_mean_free_paths": {"1e-10_m3_C": 0.04, "percent_of_the_largest_component": 0.6}, "equal_relaxation_times": {"1e-10_m3_C": 0.2, "percent_of_the_largest_component": 0.5}}}, "copper_calculated_likewise": {"Hall_coefficient_at_295_K_1e-10_m3_C": {"with_the_phonons'_scattering": {"r²SCAN": -0.399, "PBEsol": -0.389, "RPBE": -0.477}, "equal_mean_free_paths": {"r²SCAN": -0.357, "PBEsol": -0.358, "LAK": -0.35, "HSE06": -0.375}, "equal_relaxation_times": {"r²SCAN": -0.452, "PBEsol": -0.453, "LAK": -0.444, "HSE06": -0.472}}, "transverse_magnetoresistance_at_100_T_nm_percent": {"r²SCAN": 0.027, "PBEsol": 0.027, "LAK": 0.027, "HSE06": 0.028}}, "structure_in_r²SCAN": {"conventional_cell": {"lengths_A": [5.2309, 5.2309, 8.6502], "angles_deg": [90.0, 90.0, 120.0]}, "primitive_vectors_A": [[5.2309, 0.0, 0.0], [-2.6154, 4.5301, 0.0], [0.0, 0.0, 8.6502]], "fractional_sites": [["Hf", 0.3333, 0.6667, 0.064], ["Hf", 0.6667, 0.3333, 0.564], ["Hf", 0.6667, 0.3333, 0.936], ["Hf", 0.3333, 0.6667, 0.436], ["Al", 0.0, 0.0, 0.0], ["Al", 0.0, 0.0, 0.5], ["Al", 0.8292, 0.6584, 0.25], ["Al", 0.3416, 0.1708, 0.25], ["Al", 0.8292, 0.1708, 0.25], ["Al", 0.1708, 0.3416, 0.75], ["Al", 0.6584, 0.8292, 0.75], ["Al", 0.1708, 0.8292, 0.75]]}, "notes_on_the_results": {"doubts": ["For a field along at least one axis, the Hall coefficient's sign depends on the scattering.", "In r²SCAN its bands' parts of the mean Hall coefficient for equal paths nearly cancel, so unequal scattering could change even its sign.", "In LAK the Hall tensor's terms change sharply with energy, which our row of energies may not resolve, so at 295 K it may be 10% off or more."]}, "run_times": ["r²SCAN relaxation of the crystal, with a search for lower electronic states, in our DFT code (12 atoms): 55 s on 32 vCPUs (AMD EPYC).", "r²SCAN Fermi sheets at 295 K, with their orbits in a magnetic field, in our DFT code, in which at least one calculation stopped for want of memory: 76 s on 16 vCPUs (AMD EPYC).", "r²SCAN Fermi sheets at 295 K, with their orbits in a magnetic field, in our DFT code (12 atoms): 43 s on 16 vCPUs (Intel Xeon).", "r²SCAN Fermi sheets at 0 K, with their orbits in a magnetic field, in our DFT code, 2 runs (12 atoms): 46 to 48 s each on 16 vCPUs (AMD EPYC, Intel Xeon).", "PBEsol Fermi sheets at 295 K, with their orbits in a magnetic field, in our DFT code, in which at least one calculation stopped for want of memory: 138 s on 16 vCPUs (Intel Xeon).", "PBEsol Fermi sheets at 295 K, with their orbits in a magnetic field, in our DFT code (12 atoms): 38 s on 16 vCPUs (Intel Xeon).", "LAK Fermi sheets at 295 K, with their orbits in a magnetic field, in our DFT code, in which at least one calculation stopped for want of memory: 130 s on 16 vCPUs (AMD EPYC 9755).", "LAK Fermi sheets at 295 K, with their orbits in a magnetic field, in our DFT code (12 atoms): 36 s on 16 vCPUs (AMD EPYC 9755).", "LAK Fermi sheets at 0 K, with their orbits in a magnetic field, in our DFT code (12 atoms): 27 s on 16 vCPUs (AMD EPYC).", "HSE06 Fermi sheets at 295 K, with their orbits in a magnetic field, in our DFT code (12 atoms): 216 s on 16 vCPUs (Intel Xeon).", "HSE06 Fermi sheets at 0 K, with their orbits in a magnetic field, in our DFT code (12 atoms): 36 s on 16 vCPUs (AMD EPYC).", "r²SCAN with spin–orbit coupling Fermi sheets at 295 K, with their orbits in a magnetic field, in our DFT code, in which at least one calculation stopped for want of memory: 227 s on 16 vCPUs (Intel Xeon).", "r²SCAN with spin–orbit coupling Fermi sheets at 295 K, with their orbits in a magnetic field, in our DFT code (12 atoms): 53 s on 16 vCPUs (AMD EPYC).", "r²SCAN with spin–orbit coupling Fermi sheets at 0 K, with their orbits in a magnetic field, in our DFT code (12 atoms): 76 s on 16 vCPUs (Intel Xeon).", "r²SCAN Fermi sheets at 295 K, for the sum over their triangles, in our DFT code (12 atoms): 825 s on 16 vCPUs (Intel Xeon).", "PBEsol Fermi sheets at 295 K, for the sum over their triangles, in our DFT code, 2 runs (12 atoms): 340 to 1,049 s each on 16 vCPUs (Intel Xeon).", "LAK Fermi sheets at 295 K, for the sum over their triangles, in our DFT code (12 atoms): 386 s on 16 vCPUs (Intel Xeon).", "HSE06 Fermi sheets at 295 K, for the sum over their triangles, in our DFT code (12 atoms): 317 s on 16 vCPUs (Intel Xeon).", "r²SCAN with spin–orbit coupling Fermi sheets at 295 K, for the sum over their triangles, in our DFT code (12 atoms): 512 s on 16 vCPUs (AMD EPYC)."]}